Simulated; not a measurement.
{"title": "CH₃* + H* → CH₄(g), at two neighbouring top atoms (Ga–CH₃ and Ga–H) on otherwise H-covered GaN(0001), with one Mg atom in the nearest like top site that isn't bonded to the site", "sort": "recombinative desorption", "process": "epitaxy on GaN from the vapour, or its doping, pretreatment or contamination", "equation": "CH₃* + H* → CH₄(g)", "surface": "H-covered GaN(0001), with one Mg atom in the nearest like top site that isn't bonded to the site: the face that ends in Ga. Three top atoms in four bear H, except at the reacting site. The site is two neighbouring top atoms (Ga and Ga), of which the first bears CH₃ and the second H. In the equation, * marks a group on the surface.", "series": [{"series": "recombinative desorption, as a guest atom changes (reaction: CH₃* + H* → CH₄(g); crystal: GaN; face: (0001); cover of the other sites: H; at two neighbouring top atoms (Ga–CH₃ and Ga–H), with one top atom in four uncovered)", "what_changes": "a guest atom", "here": "with one Mg atom in the nearest like top site that isn't bonded to the site"}, {"series": "recombinative desorption, as the reaction changes (crystal: GaN; face: (0001); cover of the other sites: H; site: two neighbouring top atoms; a guest atom: with one Mg atom in the nearest like top site that isn't bonded to the site)", "what_changes": "the reaction", "here": "CH₃* + H* → CH₄(g), at two neighbouring top atoms (Ga–CH₃ and Ga–H), with one top atom in four uncovered"}], "method": {"slab": "The slab has 8 atomic layers, and was built at the bulk's r²SCAN+rVV10 lattice constants. Its lowest two layers are held, as is the underside's ending of H on three dangling bonds in four and BF₃ on the fourth. The top's reconstruction and cover were chosen, and weren't tested against others. For this record DFT relaxed all but the 45 held atoms of the slab's 129 (Ga₄₇MgB₃CH₂₀N₄₈F₉), in a periodic cell of 11.01 by 11.01 Å at 120° (1.05 nm²) that is 27.5 Å high.", "dft": "Plane-wave PAW DFT in our DFT code, with a cutoff of 570 eV (around which the plane waves fade out), a 2×2 mesh of k-points shifted from Γ by 0.5 and 0.5 of a step, Gaussian smearing of 0.02 eV and a dipole correction. Each gas is one molecule in a box, at the same cutoff. Structures were converged on r²SCAN+rVV10's own forces, to 0.03 eV/Å unless a doubt says otherwise, by our optimiser, in which a learned potential only chooses the next point. Each energy is then a single point with a search for lower electronic states, magnetic ones included. The values in HSE06-D3(BJ), rev-vdW-DF2 and RPBE are such single points on r²SCAN+rVV10's structures, and not those methods' own minima or saddles. RPBE has no dispersion term, so can put a state that dispersion binds, as it does a large adsorbed molecule, far too high.", "search": "Paths were searched with the potential PET-MAD (PET-MAD-S 1.6, learned from r²SCAN without spin), with D3(BJ) added. From 1 choice of reacting atoms it relaxed 283 poses with the bonds half made, tried to climb from 5 of them to saddles, and drove the bonds from 30 other starts, and found 25 paths, repeats included. 2 of the lowest paths were then tried in DFT. The record gives one that runs downhill from the gas if there is one, and otherwise the lowest, preferring those without side reactions. Each saddle has a negative curvature in DFT, and was followed down on both sides. A lower path, or another reaction altogether, may exist.", "zero_point_terms": "They are harmonic, from the vibrations of 14 atoms at and around the reacting bonds, with all the others held. Each is for r²SCAN+rVV10's own states, and needn't suit a method whose value is between others.", "warnings": "The optimiser's points go through the program's interface for dynamics, which can warn of a trajectory's energy whenever the search jumps to an unrelated structure. A real change of electronic state at a given structure shows against its single point, and is then listed as a doubt."}, "known_errors": ["This sort of step missed our check against measurements. Against 6 measured barriers to the desorption of H₂ from Si, Ge and diamond, and of HCl and HBr from Ge, with zero-point terms added and the lowest of our mechanisms for each, r²SCAN+rVV10 was off by 0.33 eV on average (15% of their mean size), and too high in 4. On the same structures the error was 0.34 eV (15%) in HSE06-D3(BJ), 0.43 eV (19%) in rev-vdW-DF2, 0.49 eV (21%) in RPBE. Of 8 differences over 0.3 eV between those cases, r²SCAN+rVV10 had the right sign in 8, and was off by 0.63 eV (39%) on average. Most of the references rest on desorption peaks with an assumed prefactor, and are uncertain by about 15%. The largest misses, on diamond, are each for one mechanism. ", "In 94 random steps of this kind, a second search with two to four times the tries found a path more than 0.1 eV lower, or one with no barrier, in 6, where barriers averaged 1.0 eV. Six slower ones hadn't ended, and neither search can find a mechanism that wasn't among its routes.", "On our structures, mostly of non-metals, VASP's single points repeated 133 of r²SCAN+rVV10's barriers to 0.008 eV on average (1% of their mean size), and 159 reaction energies to 0.012 eV (1%). A finer k-mesh moved such values by under 0.01 eV on average (under 1%), and by 0.17 eV at most.", "Energies are electronic ones, extrapolated to no smearing, with no zero-point, thermal or entropy terms and no spin–orbit coupling. They hold for this slab and coverage, and the slab's size wasn't varied for this case."], "doubts": ["Some of these results are doubtful; see the notes after them."], "reacting_bonds": {"site_and_mechanism": "the two groups join and leave", "bonds_to_form": ["C126–H125"], "bonds_to_break": ["Ga6–C126", "Ga3–H125"]}, "outcome": "Two saddles were found on the path.", "values": [{"quantity": "barrier, with further reactions", "definition": "The energy of saddle 1 less that of the surface before the step. It's the path's largest rise from a minimum to a later saddle. The path itself starts 1.08 eV above the latter, and no barrier between those two was calculated. It isn't that of the equation as written, since other bonds have changed too (in the surface before the step, H118–H119 formed).", "eV": {"r²SCAN+rVV10": 2.47, "HSE06-D3(BJ)": 2.6, "rev-vdW-DF2": 2.41, "RPBE": 2.53}, "agreement": "The slab's 3 methods with dispersion span 0.19 eV, or 8% of r²SCAN+rVV10's value.", "zero_point_term_to_add_eV": {"r²SCAN+rVV10": -0.22}}, {"quantity": "reverse barrier", "definition": "The energy of saddle 1 less that of the path's end. It's the largest such rise on the way back from the path's end.", "eV": {"r²SCAN+rVV10": 2.85, "HSE06-D3(BJ)": 2.98, "rev-vdW-DF2": 2.72, "RPBE": 2.84}, "agreement": "The slab's 3 methods with dispersion span 0.26 eV, or 9% of r²SCAN+rVV10's value.", "zero_point_term_to_add_eV": {"r²SCAN+rVV10": -0.3}}, {"quantity": "reaction energy, with further reactions", "definition": "The energy of the products apart less that of the surface before the step. It's negative where the step releases energy. The surface after is the lowest of 2 relaxed forms. It isn't that of the equation as written, since other bonds have changed too (in the surface before the step, H118–H119 formed).", "eV": {"r²SCAN+rVV10": -0.06, "HSE06-D3(BJ)": -0.04, "rev-vdW-DF2": -0.09, "RPBE": -0.49}, "agreement": "The slab's 3 methods with dispersion agree on the sign, and span 0.05 eV. RPBE, without dispersion, has the same sign as r²SCAN+rVV10.", "zero_point_term_to_add_eV": {"r²SCAN+rVV10": 0.04}}, {"quantity": "reaction energy before anything leaves, with further reactions", "definition": "The energy of the path's end less that of the surface before the step. It isn't that of the equation as written, since other bonds have changed too (in the surface before the step, H118–H119 formed).", "eV": {"r²SCAN+rVV10": -0.38, "HSE06-D3(BJ)": -0.38, "rev-vdW-DF2": -0.31, "RPBE": -0.31}, "agreement": "The slab's 3 methods with dispersion agree on the sign, and span 0.07 eV, or 18% of r²SCAN+rVV10's value. RPBE, without dispersion, has the same sign as r²SCAN+rVV10.", "zero_point_term_to_add_eV": {"r²SCAN+rVV10": 0.08}}, {"quantity": "desorption energy of what leaves", "definition": "The energy of the products apart less that of the path's end. It includes the surface's relaxation afterwards, and no barrier to it was searched for.", "eV": {"r²SCAN+rVV10": 0.32, "HSE06-D3(BJ)": 0.34, "rev-vdW-DF2": 0.22, "RPBE": -0.18}, "agreement": "The slab's 3 methods with dispersion agree on the sign, and span 0.12 eV, or 38% of r²SCAN+rVV10's value. RPBE, without dispersion, has the opposite sign to r²SCAN+rVV10.", "zero_point_term_to_add_eV": {"r²SCAN+rVV10": -0.04}}], "rate_constants": {"about": "log₁₀ of rates in s⁻¹ over one saddle at one site, by harmonic transition-state theory. Each takes its method's energies, and r²SCAN+rVV10's quantum vibrations of the atoms that the zero-point terms cover, with those under 50 cm⁻¹ raised to that. The spread is that of the methods with dispersion. It isn't the whole error, since tunnelling, other paths, anharmonic motion and the other atoms' entropy are left out. None is given where a barrier is too low for the theory, or from a molecule that the method binds by under 3kT. They haven't been checked against measurements, and aren't rates of growth or etching.", "tables": [{"of": "Backwards from the path's end over saddle 1. The molecule can desorb instead, so this doesn't rank gases by how readily they react.", "rates": [{"celsius": 700, "log10_per_second": {"r²SCAN+rVV10": -1.3, "HSE06-D3(BJ)": -2.0, "rev-vdW-DF2": null, "RPBE": null}}]}]}, "notes": ["Where two minima follow each other on the path, the saddle between them wasn't located. They can differ in conformation or in bonding."], "states": {"about": "All of these are r²SCAN+rVV10's, unless a key names another method. An atom's number is its place in the cell, and a bonded neighbour is any atom within about 1.3 times the sum of the covalent radii, which at a saddle can be a mere contact. Energies count from the surface before the step, with any arriving gas far away. An imaginary wavenumber is from DFT's curvature along a direction that the optimiser's model gave, so its size is a lower limit. Stiff vibrations are the harmonic ones above 1300 cm⁻¹, of the atoms around the reacting bonds alone. Atoms' moments are Hirshfeld's. A slab's gap and edges are those of the whole thin slab at its k-points, surface states and underside included, so they aren't the material's own. Those points omit Γ, so they can overstate even the slab's gap, and serve only to compare states. Where a molecule has no bound empty level, its LUMO is a state of its box. The dipole is the whole cell's, and is positive where its positive end is on top.", "in_order": [{"state": "the surface before the step", "is": "a minimum", "energy_eV": 0.0, "lengths_Å": {"C126–H125": 3.23, "Ga6–C126": 1.97, "Ga3–H125": 1.55}, "stiff_vibrations_per_cm": [1444, 1463, 1969, 3023, 3098, 3108, 4217], "bonded_neighbours_Å": {"Ga3": "H125 1.55, N17 1.96, N15 1.98, N13 1.98", "Ga6": "N16 1.96, N17 1.96, N20 2.00, C126 1.97", "H125": "Ga3 1.55", "C126": "H129 1.09, H127 1.09, H128 1.09, Ga6 1.97"}, "bader_charges_e": {"Ga3": 1.5, "Ga6": 1.55, "H125": -0.39, "C126": -0.43}, "moments_muB": {"cell": 1.0, "Ga2": 0.55}, "gap_eV": {"r²SCAN+rVV10": 1.27, "HSE06-D3(BJ)": 1.78}, "band_edges_from_the_vacuum_eV": {"r²SCAN+rVV10": {"highest_filled": -4.78, "lowest_empty": -3.5}, "HSE06-D3(BJ)": {"highest_filled": -4.98, "lowest_empty": -3.19}}, "dipole_e_Å": 1.0}, {"state": "the path's start", "is": "a minimum", "energy_eV": 1.08, "lengths_Å": {"C126–H125": 3.33, "Ga6–C126": 1.98, "Ga3–H125": 1.55}, "other_bonds_since_the_reactants": "Ga2–H118 formed, and H118–H119 parted"}, {"state": "saddle 1", "is": "a saddle", "energy_eV": 2.47, "lengths_Å": {"C126–H125": 2.81, "Ga6–C126": 2.43, "Ga3–H125": 1.55}, "angles_deg": {"Ga6–C126–H125": 88, "Ga3–H125–C126": 89}, "imaginary_wavenumber_per_cm": 400, "stiff_vibrations_per_cm": [1387, 1917, 1942, 1969, 2990, 3030], "bonded_neighbours_Å": {"Ga3": "H125 1.55, N13 1.96, N15 1.96, N17 1.97", "Ga6": "N16 1.87, N17 1.90, N20 1.96, C126 2.43", "H125": "Ga3 1.55", "C126": "H129 1.10, H128 1.10, H127 1.17, Ga6 2.43, Ga1 2.43"}, "bader_charges_e": {"Ga3": 1.5, "Ga6": 1.61, "H125": -0.38, "C126": -0.54}, "moments_muB": {"cell": 1.0, "H119": 0.36, "C126": 0.3}, "gap_eV": {"r²SCAN+rVV10": 1.37, "HSE06-D3(BJ)": 2.06}, "dipole_e_Å": 0.95, "other_bonds_since_the_reactants": "Ga1–C126 and Ga2–H118 formed, and H118–H119 parted"}, {"state": "intermediate 1", "is": "a minimum", "energy_eV": 1.18, "lengths_Å": {"C126–H125": 3.35, "Ga6–C126": 3.86, "Ga3–H125": 1.55}, "other_bonds_since_the_reactants": "Ga1–C126 and Ga2–H118 formed, and H118–H119 parted"}, {"state": "intermediate 2", "is": "a minimum", "energy_eV": 0.23, "lengths_Å": {"C126–H125": 3.21, "Ga6–C126": 3.77, "Ga3–H125": 1.55}, "other_bonds_since_the_reactants": "Ga1–C126, Ga2–H118 and Ga6–H119 formed, and H118–H119 parted"}, {"state": "saddle 2", "is": "a saddle", "energy_eV": 1.04, "lengths_Å": {"C126–H125": 1.79, "Ga6–C126": 3.61, "Ga3–H125": 1.77}, "angles_deg": {"Ga6–C126–H125": 55, "Ga3–H125–C126": 149}, "imaginary_wavenumber_per_cm": 644, "stiff_vibrations_per_cm": [1382, 1449, 1921, 1946, 2879, 3124, 3205], "bonded_neighbours_Å": {"Ga3": "H125 1.77, N17 1.92, N13 1.93, N15 1.95", "Ga6": "H119 1.56, N16 1.94, N17 1.97, N20 1.98", "H125": "Ga3 1.77", "C126": "H128 1.08, H129 1.08, H127 1.11, Ga1 2.19"}, "bader_charges_e": {"Ga3": 1.49, "Ga6": 1.5, "H125": -0.17, "C126": -0.36}, "moments_muB": {"cell": 1.0, "C126": 0.28, "Ga3": 0.19, "H125": 0.16}, "gap_eV": {"r²SCAN+rVV10": 1.19, "HSE06-D3(BJ)": 1.89}, "dipole_e_Å": 1.06, "other_bonds_since_the_reactants": "Ga1–C126, Ga2–H118 and Ga6–H119 formed, and H118–H119 parted"}, {"state": "the path's end", "is": "a minimum", "energy_eV": -0.38, "lengths_Å": {"C126–H125": 1.09, "Ga6–C126": 3.95, "Ga3–H125": 2.94}, "bonded_neighbours_Å": {"Ga3": "N17 1.97, N15 1.99, N13 1.99", "Ga6": "H119 1.56, N16 1.95, N17 1.95, N20 1.99", "H125": "C126 1.09", "C126": "H128 1.09, H129 1.09, H127 1.09, H125 1.09"}, "bader_charges_e": {"Ga3": 1.11, "Ga6": 1.5, "H125": 0.0, "C126": -0.05}, "moments_muB": {"cell": 1.0, "Ga3": 0.55}, "gap_eV": {"r²SCAN+rVV10": 1.34, "HSE06-D3(BJ)": 1.86}, "dipole_e_Å": 1.02, "other_bonds_since_the_reactants": "Ga2–H118 and Ga6–H119 formed, and H118–H119 parted"}, {"state": "the surface after the step", "is": "a minimum", "stiff_vibrations_per_cm": [1933, 1950], "bonded_neighbours_Å": {"Ga3": "N17 1.97, N13 1.99, N15 1.99", "Ga6": "H119 1.56, N17 1.95, N16 1.95, N20 1.99"}, "bader_charges_e": {"Ga3": 1.12, "Ga6": 1.5}, "moments_muB": {"cell": 1.0, "Ga3": 0.57}, "gap_eV": {"r²SCAN+rVV10": 1.26, "HSE06-D3(BJ)": 1.78}, "band_edges_from_the_vacuum_eV": {"r²SCAN+rVV10": {"highest_filled": -4.94, "lowest_empty": -3.68}, "HSE06-D3(BJ)": {"highest_filled": -5.13, "lowest_empty": -3.35}}, "dipole_e_Å": 0.85, "other_bonds_since_the_reactants": "Ga2–H118 and Ga6–H119 formed, and H118–H119 parted"}, {"state": "the leaving gas", "is": "a molecule of CH₄", "lengths_Å": {"C126–H125": 1.09}, "bonded_neighbours_Å": {"H125": "C126 1.09", "C126": "H127 1.09, H125 1.09, H128 1.09, H129 1.09"}, "bader_charges_e": {"H125": -0.01, "C126": 0.02}, "homo_lumo_gap_eV": {"r²SCAN+rVV10": 9.74, "HSE06-D3(BJ)": 10.18}}]}, "structures": {"about": "Positions in Å of the reacting groups and the atoms that hold them, with the vacuum along +z. The slab is periodic in its plane, so two bonded atoms may be printed a cell apart. The minima and saddles are r²SCAN+rVV10's.", "the path's start": "Ga1 3.64 -0.01 16.02; Ga3 0.92 1.60 16.51; Ga6 3.63 3.18 16.49; N13 1.78 -0.01 15.76; N15 -0.91 1.57 15.76; N16 4.51 1.60 15.76; N17 1.81 3.18 15.77; N20 4.60 4.75 15.77; H119 5.96 1.83 18.46; H125 0.90 1.57 18.06; C126 3.85 3.06 18.45; H127 4.88 2.54 18.51; H128 3.95 3.98 19.02; H129 3.14 2.39 18.95", "saddle 1": "Ga1 3.63 0.13 16.25; Ga3 0.88 1.58 16.51; Ga6 3.61 3.02 16.25; N13 1.79 0.01 15.77; N15 -0.93 1.57 15.74; N16 4.62 1.59 15.59; N17 1.79 3.16 15.76; N20 4.56 4.69 15.84; H119 6.01 1.55 18.35; H125 0.78 1.62 18.06; C126 3.59 1.58 18.21; H127 4.76 1.53 18.25; H128 3.26 2.47 18.76; H129 3.16 0.76 18.81", "saddle 2": "Ga1 3.58 0.03 16.36; Ga3 1.02 1.56 16.34; Ga6 3.65 3.20 16.50; N13 1.78 -0.07 15.66; N15 -0.86 1.58 15.81; N16 4.47 1.61 15.79; N17 1.83 3.20 15.76; N20 4.61 4.76 15.74; H119 3.68 3.33 18.05; H125 1.96 1.14 17.78; C126 3.32 0.23 18.52; H127 4.11 -0.54 18.47; H128 3.71 1.15 18.94; H129 2.51 -0.20 19.10", "the path's end": "Ga1 3.64 -0.01 16.11; Ga3 0.92 1.61 16.51; Ga6 3.63 3.19 16.51; N13 1.79 -0.02 15.76; N15 -0.92 1.57 15.75; N16 4.50 1.61 15.78; N17 1.82 3.20 15.76; N20 4.60 4.75 15.76; H119 3.68 3.24 18.06; H125 2.84 0.57 18.48; C126 3.70 0.10 18.96; H127 4.11 -0.75 18.41; H128 4.48 0.84 19.14; H129 3.35 -0.30 19.91"}, "notes_on_the_results": {"doubts": ["As relaxed, the surface differs from the surface as it was built and described: it has lost 1 Ga–H bond.", "As the surface before the step was relaxed, H118–H119 formed, and Ga2–H118 parted, so it may differ from its description.", "The path's start lies 1.08 eV above the surface before the step. No path up to it was converged, so a higher saddle may lie there.", "Another proposed path, which might be lower, came to nothing in DFT. It reacted in another way first."]}, "run_times": ["relaxations with the learned potential PET-MAD and D3(BJ) (129 atoms): 54 s on 8 vCPUs (AMD EPYC).", "search for the step's paths with the learned potential PET-MAD and D3(BJ), 2 runs (129 atoms): 2,537 to 3,817 s each on 16 vCPUs (AMD EPYC).", "r²SCAN+rVV10 relaxation in our DFT code, with the learned potential PET-MAD choosing the steps, 4 runs (124 to 129 atoms): 487 to 3,555 s each on 16 vCPUs (AMD EPYC, Intel Xeon, Intel Xeon 6975P-C).", "r²SCAN+rVV10 single point in our DFT code, with a search for lower electronic states, 10 runs (124 to 129 atoms): 254 to 745 s each on 16 vCPUs (AMD EPYC, Intel Xeon, Intel Xeon 6975P-C).", "r²SCAN+rVV10 search for saddles and their ends in our DFT code, with the learned potential PET-MAD choosing the steps, 2 runs (129 atoms): 7,324 to 9,893 s each on 16 vCPUs (AMD EPYC).", "search for the lowest product with the learned potential PET-MAD and D3(BJ) (129 atoms): 331 s on 16 vCPUs (AMD EPYC).", "r²SCAN+rVV10 relaxation of a molecule in our DFT code, with the learned potential PET-MAD choosing the steps, 2 runs (5 atoms): 20 to 30 s each on 8 vCPUs (AMD EPYC).", "r²SCAN+rVV10 single point of a molecule in our DFT code, with a search for lower electronic states, 2 runs (5 atoms): 18 to 38 s each on 8 vCPUs (AMD EPYC, Intel Xeon).", "rev-vdW-DF2 single point of a molecule in our DFT code, with a search for lower electronic states, 2 runs (5 atoms): 14 to 19 s each on 8 vCPUs (AMD EPYC).", "RPBE single point of a molecule in our DFT code, with a search for lower electronic states, 2 runs (5 atoms): 6 to 9 s each on 8 vCPUs (AMD EPYC).", "HSE06-D3(BJ) single point of a molecule in our DFT code, with a search for lower electronic states, 2 runs (5 atoms): 11 to 18 s each on 8 vCPUs (AMD EPYC).", "ωB97M-V single point of a molecule in our DFT code, with a search for lower electronic states (5 atoms): 51 s on 8 vCPUs (AMD EPYC).", "rev-vdW-DF2 single point in our DFT code, with a search for lower electronic states, 2 runs (124 to 129 atoms): 152 to 375 s each on 16 vCPUs (AMD EPYC).", "RPBE single point in our DFT code, with a search for lower electronic states, 2 runs (124 to 129 atoms): 205 to 229 s each on 16 vCPUs (AMD EPYC).", "HSE06-D3(BJ) single point in our DFT code, with a search for lower electronic states, 2 runs (124 to 129 atoms): 24 to 26 s each on one H200.", "ωB97M-V single point in our DFT code, with a search for lower electronic states, 2 runs (124 to 129 atoms): 67 to 68 s each on one H200.", "r²SCAN+rVV10 force constants by finite differences in our DFT code, 6 runs (124 to 129 atoms): 2,838 to 4,840 s each on 16 vCPUs (AMD EPYC, Intel Xeon).", "r²SCAN+rVV10 force constants by finite differences in our DFT code, 2 runs (5 atoms): 57 to 96 s each on 8 vCPUs (AMD EPYC).", "rev-vdW-DF2 single points on 4 structures in our DFT code, with a search for lower electronic states (129 atoms): 740 s on 16 vCPUs (AMD EPYC).", "RPBE single points on 4 structures in our DFT code, with a search for lower electronic states (129 atoms): 1,543 s on 16 vCPUs (Intel Xeon Platinum 8488C).", "HSE06-D3(BJ) single points on 4 structures in our DFT code, with a search for lower electronic states (129 atoms): 4,615 s on 32 vCPUs (Intel Xeon)."]}